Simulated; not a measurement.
{"formula": "Y0.25Sr0.75B6", "space_group": "Pm-3m", "property": "random alloy", "of": {"alloy": "Y1-xSrxB6", "x": 0.75}, "method": {"name": "r²SCAN on a special quasirandom cell of 112 atoms, at 0 K and without the entropy of mixing", "program": "The DFT code, and icet 4.0 for the arrangement", "known_error": "We have no test on such alloys, and in our tests on eight alloys of two metals, the mixing energy missed the measured or fitted one by 17 meV per atom on average, and by 48 in Cu–Au."}, "notes": ["In our tests two codes' mixing energies differed by up to 1.3 meV per atom, which here would be 0.05 eV in the interaction parameter.", "Neither end member was found to have moments, and the cell was calculated without spin.", "The cell holds only 4 Y atoms, so it is a rough stand-in for a random alloy.", "The distances are means over each shared site's 24 nearest atoms."], "structure": {"cell": {"a": 4.159}, "sites": [[{"Y": 0.25, "Sr": 0.75}, "1a", 0, 0, 0], ["B", "6f", 0.2019, 0.5, 0.5]], "relaxed_in": "r²SCAN", "starting_structure": "one between the relaxed YB6 and SrB6, both begun in the structure of YB6, which is a calculated one from the Materials Project"}, "values": {"mixing_energy_meV_per_atom": -6.2, "interaction_parameter_eV_per_shared_site": -0.232, "formation_energy_eV_per_atom": -0.518, "density_g_per_cm3": 3.53, "volume_Å3_per_atom": 10.28, "volume_above_vegards_law_percent": -0.3, "mean_nearest_neighbour_distances_Å": {"Y–B": 3.05, "Sr–B": 3.06}}, "ground_state": {"method": "r²SCAN", "program": "dft", "energy_above_hull_meV_per_atom": 0}, "notes_on_the_results": {"notes": ["Among measured and predicted phases the hull is of SrB6 (Pm-3m) and SrYB12 (P4/mmm), and lies 4 meV per atom below the end members in this structure, from which the mixing energy is taken. The alloy lies below that hull.", "The mixing energy takes the end members on the cell's own k-points, and would be −6.1 meV per atom with them on their usual meshes. In our tests on small cells of metals, the k-points left errors of up to 4 meV per atom in the mixing energy.", "The structure is the supercell's average, in YB6's symmetry, and the atoms lie up to 0.03 Å from its sites. A learned potential took the relaxation's first steps, and DFT finished it.", "The formation energy is relative to fcc Sr (ferromagnetic in r²SCAN, unlike the real metal; the moments lower that metal by about 8 meV per Sr atom), hcp Y (ferromagnetic in r²SCAN, unlike the real metal; the moments lower that metal by about 40 meV per Y atom) and α-rhombohedral B.", "Another structure of this formula, one built by analogy with a form of LaCe₃B₂₄, in space group Pmmm, lies 1 meV per atom above the crystal, which counts as a tie, and has nearly the same volume."]}, "run_times": {"this_property": ["r²SCAN single point, 4 runs (7 atoms): from 3 s (500 k-points, light settings) to 4 s (500 k-points, spin-polarised, light settings) on 4 vCPUs (AMD EPYC), summing to 15 s.", "r²SCAN relaxation (7 atoms, 9×9×9 k-mesh, 6 steps): 5 s on 4 vCPUs (AMD EPYC).", "r²SCAN single point with band energies (7 atoms, 686 k-points, bands at 140 k-points): 4 s on 4 vCPUs (AMD EPYC).", "The learned potential PET-MAD, first guess at the structure, which DFT may not use (7 atoms): 19 s on 4 vCPUs (AMD EPYC).", "r²SCAN single point, 6 runs (7 atoms): from 3 s (256 k-points, light settings) to 8 s (12×12×12 k-mesh) on 4 vCPUs (AMD EPYC), summing to 32 s.", "r²SCAN single point (112 atoms, 108 k-points): 3.7 min on 16 vCPUs (AMD EPYC).", "r²SCAN relaxation (7 atoms, 500 k-points, 6 steps): 8 s on 4 vCPUs (AMD EPYC).", "r²SCAN relaxation (112 atoms, 60 k-points, 4 steps): 2.8 min on 16 vCPUs (AMD EPYC).", "r²SCAN single point with band energies, 4 runs (7 atoms, 500 k-points): from 3 s (bands at 6 k-points) to 6 s (bands at 339 k-points) on 4 vCPUs (AMD EPYC), summing to 17 s.", "The learned potential PET-MAD, relaxations of the shaken end members, with the choice of their supercell (112 atoms): 35 s on 4 vCPUs (Intel Xeon).", "icet and the learned potential PET-MAD, search for a special quasirandom structure, and its relaxation to start DFT from (112 atoms): 36 s on 4 vCPUs (Intel Xeon).", "Together these used 1.9 vCPU-hours.", "Its runs, timed or not, include those on its pure end members."]}}